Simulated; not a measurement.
{"material": "P6₃/mmc Zr(0001) on Fd-3m LiGa(111)", "family": "joints between two conductors", "design": {"substrate": "LiGa", "film": "Zr", "fit": 1}, "method": "One abrupt interface between two stoichiometric slabs in vacuum, at 0 K, with the film strained to the substrate. Indices are on the axes of each space group's standard setting. Each crystal was relaxed beforehand in r²SCAN+rVV10 in VASP. The learned potential PET-MAD ranked its faces and endings, and with D3 chose the arrangement, and but for magnetic metals and some other magnets set the film's thinning and inner displacements and each slab's far face, which DFT holds as they are. r²SCAN+rVV10 in our DFT code (PAW, 480 eV, dipole correction) relaxed up to 6 Å on each side of the interface, and the same atoms of each slab alone, for up to three pairs of endings. The values are those of the pair with the highest work of separation less the cost of its two cuts, which is the potential's less what the bare slabs gain in DFT.", "check_against_measurements": {"summary": "The works were compared with published values for 30 pairs. The 6 pairs of solid elements, whose values rest on estimated surface energies, were 0.27 J/m² off (root mean square), but the 24 of a metal on a carbide, nitride or boride, mostly measured as liquid drops and then raised by 28% (the median by which the solid metals' calculated surface energies exceed their liquids' measured surface tensions), were 1.3 J/m² too high on average, and their differences hardly beat predicting none (1.15 against 1.26 J/m²). The work functions of 41 faces, nearly all of elements, were 0.31 eV off, and 0.11 eV too low on average. Works between other compounds, and the distance, are unchecked. About a fifth of the library was added after this comparison: most of its magnets, ordered alloys and semimetals, every crystal of over 24 atoms, and those with Pr, Nd or a noble gas.", "properties": {"work of separation": {"bar": "missed, with an error in a change of 1.18 J/m², against a bar of 0.45 and 1.44 for predicting no change", "least_change_taken_as_resolved": "1.45 J/m²"}, "contact potential": {"bar": "missed, with an error in a change of 0.41 eV, against a bar of 0.30 and 0.82 for predicting no change", "least_change_taken_as_resolved": "0.45 eV"}}}, "warnings": ["Nothing tests how far the two crystals would react in time, or whether this interface could be grown. Other faces, endings or oxygen contents can give very different values."], "substrate": {"formula": "LiGa", "space_group": "Fd-3m", "lattice_lengths_A": [6.139, 6.139, 6.139], "face": "(111)", "cells_in_the_ending": 1, "outer_planes_before_relaxing": "Li, Ga at 0.9 Å, Ga at 1.8 Å, Li at 2.7 Å", "on_the_relaxed_bare_face": "each element's outermost atom lies at a depth of 0.0 Å for Li and 1.1 Å for Ga", "bare_work_function_eV": 3.15}, "film": {"formula": "Zr", "space_group": "P6_3/mmc", "lattice_lengths_A": [3.236, 3.236, 5.14], "face": "(0001)", "cells_in_the_ending": 1, "outer_planes_before_relaxing": "Zr, Zr at 2.6 Å", "note": "The lattice lengths are the unstrained crystal's, and the bare levels the strained film's.", "bare_work_function_eV": 4.36}, "fit": "7 cells of Zr(0001) on 4 of LiGa(111), with [41-50] along [10-1], in 65.3 Å² and 99 atoms; the film is strained by +1.4% and +1.4% in the plane and −0.8% along its normal", "values": {"work_of_separation_J_per_m2": 1.95, "shortest_distance_across_A": 2.75, "contact_potential_eV": 1.22}, "standard_errors": {}, "definitions": {"work_of_separation_J_per_m2": "The energy to part the interface into two relaxed slabs, with the film still strained.", "shortest_distance_across_A": "The shortest distance between an atom of the substrate and one of the film.", "contact_potential_eV": "The film's work function less the substrate's, on the bare faces that join."}, "search": ["the learned potential PET-MAD, with D3's dispersion, relaxed 32 placings, and has a work of separation of 2.11 J/m² for this one", "LiGa ends, before relaxing and in one cell of its face, in Li, Ga at 0.9 Å, Ga at 1.8 Å, Li at 2.7 Å", "Zr ends, before relaxing and in one cell of its face, in Zr, Zr at 2.6 Å"], "other_endings": [], "bonding": "shortest distance across 2.75 Å (Zr–Li, the film's atom first); contacts within 1.17 times their covalent radii and 0.7 Å of both atoms' shortest: Zr–Li 18.4 per nm² at 2.75–3.13 Å, Zr–Ga 19.9 per nm² at 2.85–3.21 Å", "structure": {"cell_A": [[8.682, 0.0, 0.0], [-4.341, 7.519, 0.0], [0.0, 0.0, 38.4]], "symbols": "Li Ga Ga Li Li Ga Ga Li Li Ga Ga Li Li Ga Ga Li Li Ga Ga Li Li Ga Ga Li Li Ga Ga Li Li Ga Ga Li Li Ga Ga Li Li Ga Ga Li Li Ga Ga Li Li Ga Ga Li Li Ga Ga Li Li Ga Ga Li Li Ga Ga Li Li Ga Ga Li Zr Zr Zr Zr Zr Zr Zr Zr Zr Zr Zr Zr Zr Zr Zr Zr Zr Zr Zr Zr Zr Zr Zr Zr Zr Zr Zr Zr Zr Zr Zr Zr Zr Zr Zr", "substrate_atoms": 64, "positions_from_the_learned_potential_A": [[8.68, 0.0, 6.59], [2.17, 1.25, 7.63], [0.0, 2.5, 8.34], [4.34, 7.52, 9.32], [2.17, 1.25, 10.27], [-0.0, 2.5, 11.15], [0.0, 0.0, 12.04], [2.17, 1.25, 12.93], [-0.0, 2.51, 13.81], [0.0, 0.0, 14.7], [2.17, 1.25, 15.62], [0.01, 2.54, 16.69], [8.61, 0.03, 17.26], [2.18, 1.26, 18.27], [-0.1, 2.06, 19.4], [1.64, 3.74, 19.6], [6.51, 3.76, 6.59], [-0.0, 5.01, 7.63], [-2.17, 6.26, 8.34], [6.51, 3.76, 9.32], [-0.0, 5.01, 10.27], [-2.17, 6.26, 11.15], [-2.17, 3.76, 12.04], [-0.0, 5.01, 12.93], [-2.17, 6.27, 13.81], [-2.17, 3.76, 14.7], [-0.01, 5.01, 15.59], [-2.2, 6.28, 16.71], [6.51, 3.77, 17.2], [0.03, 5.0, 18.28], [-1.68, 6.42, 19.42], [4.63, 0.51, 19.63], [4.34, 0.0, 6.59], [6.51, 1.25, 7.63], [4.34, 2.5, 8.34], [-0.0, 7.52, 9.32], [6.51, 1.25, 10.27], [4.34, 2.5, 11.15], [4.34, 0.0, 12.04], [6.51, 1.25, 12.93], [4.34, 2.51, 13.81], [4.34, 0.0, 14.7], [6.51, 1.26, 15.59], [4.35, 2.48, 16.68], [0.03, 7.45, 17.26], [6.5, 1.27, 18.28], [4.03, 2.84, 19.39], [-2.16, 3.79, 19.63], [2.17, 3.76, 6.59], [4.34, 5.01, 7.63], [2.17, 6.26, 8.34], [2.17, 3.76, 9.32], [4.34, 5.01, 10.27], [2.17, 6.26, 11.15], [2.17, 3.76, 12.04], [4.34, 5.01, 12.93], [2.17, 6.27, 13.81], [2.17, 3.76, 14.7], [4.35, 5.01, 15.59], [2.17, 6.27, 16.51], [2.22, 3.8, 17.24], [4.34, 5.04, 18.27], [2.18, 6.28, 19.26], [-4.01, 7.04, 19.62], [0.34, 6.64, 31.81], [2.2, 6.29, 29.4], [0.34, 6.65, 26.81], [2.2, 6.28, 24.24], [0.36, 6.32, 21.72], [-2.76, 5.56, 31.81], [-0.9, 5.21, 29.4], [-2.76, 5.57, 26.81], [-0.87, 5.19, 24.36], [-2.71, 5.58, 21.95], [-0.28, 3.42, 31.81], [1.58, 3.07, 29.4], [-0.28, 3.42, 26.81], [1.72, 3.05, 24.14], [-0.31, 3.36, 21.93], [2.82, 4.49, 31.81], [4.68, 4.14, 29.4], [2.82, 4.5, 26.81], [4.67, 4.16, 24.36], [3.08, 4.67, 21.71], [5.3, 2.34, 31.81], [7.16, 1.99, 29.4], [5.3, 2.35, 26.81], [7.13, 1.97, 24.35], [5.26, 2.39, 21.93], [7.78, 0.19, 31.81], [-3.38, 7.36, 29.4], [7.78, 0.2, 26.81], [-3.44, 7.49, 24.14], [7.48, 0.34, 21.71], [2.2, 1.27, 31.81], [4.06, 0.92, 29.4], [2.2, 1.27, 26.81], [3.97, 0.79, 24.14], [2.19, 1.27, 21.26]], "relaxed_positions_A": [[8.68, 0.0, 6.59], [2.17, 1.25, 7.63], [0.0, 2.5, 8.34], [4.34, 7.52, 9.32], [2.17, 1.25, 10.27], [-0.0, 2.5, 11.15], [0.0, 0.0, 12.04], [2.17, 1.25, 12.93], [0.0, 2.51, 13.81], [0.0, 0.0, 14.7], [2.2, 1.24, 15.61], [0.04, 2.53, 16.68], [8.62, 0.06, 17.27], [2.19, 1.26, 18.29], [-0.07, 2.1, 19.42], [1.66, 3.74, 19.67], [6.51, 3.76, 6.59], [-0.0, 5.01, 7.63], [-2.17, 6.26, 8.34], [6.51, 3.76, 9.32], [-0.0, 5.01, 10.27], [-2.17, 6.26, 11.15], [-2.17, 3.76, 12.04], [0.0, 5.01, 12.93], [-2.17, 6.27, 13.81], [-2.17, 3.76, 14.7], [0.01, 5.01, 15.59], [-2.2, 6.28, 16.72], [6.51, 3.75, 17.24], [0.02, 4.98, 18.3], [-1.72, 6.36, 19.44], [4.56, 0.47, 19.66], [4.34, 0.0, 6.59], [6.51, 1.25, 7.63], [4.34, 2.5, 8.34], [-0.0, 7.52, 9.32], [6.51, 1.25, 10.27], [4.34, 2.5, 11.15], [4.34, 0.0, 12.04], [6.51, 1.25, 12.93], [4.34, 2.51, 13.81], [4.34, 0.0, 14.7], [6.54, 1.25, 15.59], [4.36, 2.47, 16.69], [0.01, 7.45, 17.28], [6.48, 1.26, 18.35], [4.07, 2.83, 19.41], [-2.15, 3.77, 19.67], [2.17, 3.76, 6.59], [4.34, 5.01, 7.63], [2.17, 6.26, 8.34], [2.17, 3.76, 9.32], [4.34, 5.01, 10.27], [2.17, 6.26, 11.15], [2.17, 3.76, 12.04], [4.34, 5.01, 12.93], [2.17, 6.27, 13.81], [2.17, 3.76, 14.7], [4.36, 4.99, 15.59], [2.18, 6.27, 16.58], [2.25, 3.8, 17.28], [4.35, 5.07, 18.31], [2.18, 6.25, 19.38], [-4.03, 7.1, 19.63], [0.31, 6.62, 31.88], [2.17, 6.27, 29.47], [0.31, 6.63, 26.88], [2.21, 6.29, 24.36], [0.37, 6.32, 21.85], [-2.79, 5.55, 31.88], [-0.93, 5.19, 29.47], [-2.79, 5.55, 26.88], [-0.86, 5.18, 24.43], [-2.69, 5.57, 22.01], [-0.31, 3.4, 31.88], [1.55, 3.05, 29.47], [-0.31, 3.4, 26.88], [1.74, 3.02, 24.19], [-0.33, 3.34, 22.01], [2.79, 4.47, 31.88], [4.65, 4.12, 29.47], [2.79, 4.48, 26.88], [4.67, 4.18, 24.45], [3.06, 4.67, 21.84], [5.27, 2.32, 31.88], [7.13, 1.97, 29.47], [5.27, 2.33, 26.88], [7.08, 1.94, 24.42], [5.2, 2.42, 22.01], [7.75, 0.18, 31.88], [-3.41, 7.34, 29.47], [7.75, 0.18, 26.88], [-3.48, 7.52, 24.18], [7.49, 0.34, 21.8], [2.17, 1.25, 31.88], [4.03, 0.9, 29.47], [2.17, 1.26, 26.88], [3.91, 0.77, 24.18], [2.19, 1.26, 21.43]], "largest_force_eV_per_A": 0.023}, "run_times": ["structure search with the learned potential PET-MAD and D3 (99 atoms): 128 s on 16 vCPUs (AMD EPYC).", "r²SCAN+rVV10 relaxation of a slab in our DFT code, 2 runs (64 to 99 atoms): 26 to 131 s each on 16 vCPUs (AMD EPYC).", "r²SCAN+rVV10 single point of a slab in our DFT code, 2 runs (64 to 99 atoms): 35 to 139 s each on 16 vCPUs (Intel Xeon).", "r²SCAN+rVV10 relaxation of a slab in our DFT code (35 atoms): 93 s on 16 vCPUs (AMD EPYC).", "r²SCAN+rVV10 single point of a slab in our DFT code (35 atoms): 55 s on 16 vCPUs (AMD EPYC)."]}